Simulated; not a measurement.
{"material": "amorphous Ga₀.₆Si₀.₄O₁.₇ on GaN", "family": "amorphous insulators on GaN and silicon carbide", "design": {"channel": "GaN", "host": "Ga", "guest": "Si", "share": 0.4, "nitrogen": 0}, "what": "one cell of amorphous Ga₀.₆Si₀.₄O₁.₇", "formula": "Ga26O73Si17", "method": "Quenched from the melt with the learned potential PET-MAD, which also gave the vibrations, and relaxed with its cell in r²SCAN (our DFT code). The gap with vibrations is from one snapshot, so its difference from the gap at rest is noisy. A gap is at Γ. It passes over one filled level for every 20 anions, and up to as many empty ones that are spread over fewer than ten atoms. The optical permittivity is from r²SCAN in VASP.", "check_against_measurements": {"summary": "Barriers for holes were compared with 18 photoemission values from three groups, mostly of simple oxides on GaN. A change of insulator within one group's values was 0.63 eV off, against 1.03 eV for predicting no change, but among the metal oxides alone it was hardly better than predicting no change. Barriers for electrons failed the same check (1.6 eV off, no better than no change), and oxynitrides, the interface's own dipole and the other properties are unchecked.", "properties": {"barrier for holes": {"bar": "missed, with an error in a change of 0.63 eV, where 0.5 was allowed and predicting no change gives 1.03", "least_change_taken_as_resolved": "0.65 eV"}}, "failed": {"barrier for electrons": "an error in a change of 1.63 eV, against a bar of 0.50 and 1.60 for predicting no change"}}, "known_limit": "Against 12 measured cases on GaN and SiC, ten of this method's conduction edges were within about 0.8 eV, as often high as low. MgO's was about 3 eV too low, and that of an oxide of Al and Ti 1.5 eV too high. So a change in the barrier for electrons between insulators was no better than predicting none.", "caveats": ["By our own rule, a cell is partly crystallised if its cations' strongest Bragg peak is over half a perfect crystal's. Glassy ones have 0.15 to 0.4 of it, and some lie between.", "The hybrid's gaps of these glasses can miss those of real films by about 2 eV either way. Silica's is 9.9 eV against a measured 8.9 (Afanas'ev and Stesmans, 2000), and MgO's barriers on GaN are 2.3 eV for holes and 0.1 for electrons, against a measured 1.2 and 2.8 (Supardan and colleagues, 2019)."], "quench_ps": 14.4, "partly_crystallised": false, "density_g_cm3": 3.445, "optical_permittivity_zz": 2.599, "gap_ev": {"r2scan": 3.511, "hse06": 4.701, "dielectric_dependent_pbe0": 6.872, "dielectric_dependent_pbe0_with_vibrations": 6.632}, "cations": {"Ga": {"anions_around": 4.192, "median_bond_angstrom": 1.869}, "Si": {"anions_around": 4.0, "median_bond_angstrom": 1.619}}, "largest_force_left_ev_angstrom": 0.03, "structure_from_learned_potential": {"lattice_angstrom": [[11.867, 0.0, 0.0], [0.0, 11.867, 0.0], [0.0, 0.0, 11.867]], "sites_fractional": [["O", 0.4008, 0.5983, 0.4885], ["O", 0.9424, 0.6687, 0.5915], ["O", 0.5702, 0.1942, 0.4171], ["O", 0.5419, 0.3551, 0.929], ["Ga", 0.2909, 0.3839, 0.5763], ["Ga", 0.7374, 0.6992, 0.3269], ["Ga", 0.5188, 0.8432, 0.4667], ["Ga", 0.6332, 0.2459, 0.6754], ["O", 0.5125, 0.4049, 0.3675], ["O", 0.3594, 0.8552, 0.4685], ["O", 0.2431, 0.6854, 0.3517], ["Ga", 0.6874, 0.4099, 0.9046], ["O", 0.0096, 0.6315, 0.3849], ["O", 0.12, 0.5516, 0.212], ["Ga", 0.1753, 0.1012, 0.1243], ["Si", 0.0105, 0.9045, 0.1481], ["Ga", 0.8737, 0.3743, 0.7428], ["O", 0.0727, 0.821, 0.4825], ["O", 0.2511, 0.7014, 0.6124], ["Ga", 0.9592, 0.7235, 0.9464], ["O", 0.4068, 0.9661, 0.9325], ["Ga", 0.8093, 0.9193, 0.3322], ["O", 0.6733, 0.7085, 0.7713], ["Ga", 0.9642, 0.2747, 0.4516], ["O", 0.3066, 0.0411, 0.1543], ["O", 0.0653, 0.4048, 0.0515], ["Ga", 0.22, 0.7827, 0.4863], ["O", 0.8841, 0.1783, 0.37], ["O", 0.919, 0.2243, 0.1281], ["O", 0.9376, 0.339, 0.5958], ["O", 0.0745, 0.5297, 0.717], ["O", 0.681, 0.1571, 0.1603], ["O", 0.3109, 0.9727, 0.6831], ["Ga", 0.3899, 0.9052, 0.7921], ["O", 0.7856, 0.561, 0.3671], ["O", 0.0356, 0.62, 0.0229], ["O", 0.8058, 0.7087, 0.9626], ["O", 0.6821, 0.1235, 0.5947], ["O", 0.7579, 0.9845, 0.0356], ["Ga", 0.5988, 0.4594, 0.2499], ["Si", 0.5258, 0.6999, 0.2311], ["Si", 0.5215, 0.2187, 0.8983], ["O", 0.5807, 0.7592, 0.3469], ["Si", 0.6837, 0.6808, 0.9037], ["O", 0.5151, 0.2056, 0.7651], ["O", 0.5337, 0.8798, 0.7488], ["O", 0.4748, 0.7879, 0.1484], ["O", 0.2519, 0.0718, 0.4514], ["Si", 0.3201, 0.6587, 0.9584], ["O", 0.8645, 0.5285, 0.7518], ["Si", 0.1932, 0.3421, 0.0211], ["Ga", 0.7665, 0.8348, 0.0618], ["Si", 0.5228, 0.3129, 0.4705], ["O", 0.7043, 0.0019, 0.4006], ["O", 0.2587, 0.7069, 0.0714], ["O", 0.1167, 0.2487, 0.4558], ["O", 0.7282, 0.3309, 0.7736], ["O", 0.392, 0.7641, 0.9024], ["Si", 0.343, 0.5887, 0.3666], ["Ga", 0.0741, 0.4053, 0.6212], ["O", 0.3361, 0.5024, 0.6746], ["Si", 0.0279, 0.5251, 0.1135], ["O", 0.4133, 0.5652, 0.9938], ["Ga", 0.3658, 0.3609, 0.2564], ["O", 0.0896, 0.8213, 0.2179], ["O", 0.6289, 0.1472, 0.9462], ["O", 0.0626, 0.0087, 0.0824], ["O", 0.6317, 0.6097, 0.2094], ["Si", 0.6257, 0.083, 0.4782], ["O", 0.9845, 0.7219, 0.7997], ["O", 0.2994, 0.2373, 0.3093], ["O", 0.2839, 0.4707, 0.336], ["Ga", 0.9601, 0.1299, 0.2481], ["Ga", 0.3516, 0.001, 0.5401], ["O", 0.2531, 0.3879, 0.9096], ["O", 0.5115, 0.0001, 0.4969], ["Ga", 0.1016, 0.5097, 0.3691], ["O", 0.4679, 0.6775, 0.6867], ["O", 0.6537, 0.5534, 0.9305], ["O", 0.2897, 0.375, 0.1123], ["O", 0.7937, 0.3522, 0.0069], ["Ga", 0.2186, 0.484, 0.7904], ["Ga", 0.4226, 0.4182, 0.0193], ["Si", 0.5753, 0.7645, 0.6932], ["Ga", 0.9493, 0.2947, 0.9884], ["Ga", 0.1826, 0.704, 0.199], ["Ga", 0.407, 0.0673, 0.0498], ["O", 0.4308, 0.6094, 0.2673], ["O", 0.8527, 0.7882, 0.4168], ["O", 0.6169, 0.7819, 0.5652], ["Si", 0.9722, 0.7286, 0.4717], ["Ga", 0.4842, 0.8469, 0.0065], ["O", 0.6031, 0.3541, 0.5703], ["O", 0.9054, 0.5114, 0.1722], ["Si", 0.3629, 0.6265, 0.6203], ["O", 0.3937, 0.2963, 0.5152], ["O", 0.1151, 0.1325, 0.271], ["O", 0.195, 0.3444, 0.6924], ["O", 0.5433, 0.9984, 0.0907], ["O", 0.9259, 0.9741, 0.2428], ["Ga", 0.7689, 0.2752, 0.1414], ["Si", 0.8537, 0.4715, 0.2931], ["O", 0.4115, 0.202, 0.9772], ["O", 0.1599, 0.4647, 0.5053], ["O", 0.2331, 0.6165, 0.8642], ["Si", 0.9637, 0.6171, 0.7167], ["O", 0.1454, 0.2162, 0.0246], ["O", 0.6253, 0.782, 0.9817], ["Si", 0.6557, 0.0695, 0.0579], ["Si", 0.2022, 0.1731, 0.3779], ["O", 0.7461, 0.3868, 0.2521], ["O", 0.9707, 0.3068, 0.8413], ["O", 0.9609, 0.4097, 0.3572], ["O", 0.7596, 0.8132, 0.22], ["O", 0.4935, 0.3886, 0.1598], ["O", 0.9349, 0.8359, 0.0563]]}, "structure_after_r2scan": {"lattice_angstrom": [[11.897, 0.373, -0.136], [0.373, 12.011, 0.097], [-0.136, 0.097, 11.68]], "sites_fractional": [["O", 0.4055, 0.593, 0.4905], ["O", 0.9455, 0.6637, 0.5885], ["O", 0.5649, 0.1857, 0.4163], ["O", 0.5304, 0.3596, 0.918], ["Ga", 0.2933, 0.3864, 0.5753], ["Ga", 0.7418, 0.7108, 0.3462], ["Ga", 0.5188, 0.8386, 0.4684], ["Ga", 0.6377, 0.2355, 0.6764], ["O", 0.5159, 0.3971, 0.3592], ["O", 0.3601, 0.8545, 0.4724], ["O", 0.2408, 0.6855, 0.3528], ["Ga", 0.6799, 0.3993, 0.9009], ["O", 0.0105, 0.641, 0.3786], ["O", 0.1191, 0.5458, 0.2169], ["Ga", 0.1677, 0.1005, 0.1102], ["Si", 0.9996, 0.9137, 0.1382], ["Ga", 0.8704, 0.3722, 0.7377], ["O", 0.0748, 0.8181, 0.489], ["O", 0.2658, 0.7057, 0.6197], ["Ga", 0.9516, 0.7307, 0.9478], ["O", 0.4493, 0.9645, 0.9348], ["Ga", 0.8098, 0.9229, 0.3274], ["O", 0.6825, 0.7026, 0.7774], ["Ga", 0.9732, 0.2784, 0.4474], ["O", 0.2915, 0.0163, 0.1109], ["O", 0.0642, 0.4202, 0.0398], ["Ga", 0.2249, 0.7815, 0.4877], ["O", 0.8968, 0.1784, 0.3745], ["O", 0.9355, 0.2401, 0.1362], ["O", 0.945, 0.337, 0.5942], ["O", 0.0713, 0.5227, 0.7244], ["O", 0.7242, 0.15, 0.1736], ["O", 0.3109, 0.9858, 0.6886], ["Ga", 0.3936, 0.9117, 0.7966], ["O", 0.7854, 0.5675, 0.3656], ["O", 0.0377, 0.641, 0.0419], ["O", 0.8052, 0.6991, 0.9776], ["O", 0.6808, 0.1094, 0.5985], ["O", 0.7229, 0.9733, 0.0394], ["Ga", 0.5932, 0.4596, 0.2395], ["Si", 0.5254, 0.6963, 0.2321], ["Si", 0.5173, 0.2226, 0.9005], ["O", 0.5828, 0.7534, 0.3477], ["Si", 0.6872, 0.6685, 0.9114], ["O", 0.5229, 0.1995, 0.7669], ["O", 0.5226, 0.8614, 0.7337], ["O", 0.4736, 0.7969, 0.1558], ["O", 0.2578, 0.0746, 0.4476], ["Si", 0.3078, 0.6641, 0.9572], ["O", 0.8598, 0.5251, 0.742], ["Si", 0.1926, 0.3505, 0.0201], ["Ga", 0.7534, 0.8285, 0.0656], ["Si", 0.5245, 0.3074, 0.4667], ["O", 0.7003, 0.9944, 0.4008], ["O", 0.2577, 0.7038, 0.0785], ["O", 0.1273, 0.2601, 0.4405], ["O", 0.7294, 0.3257, 0.769], ["O", 0.3674, 0.7755, 0.9028], ["Si", 0.344, 0.5867, 0.3669], ["Ga", 0.0771, 0.3989, 0.6286], ["O", 0.3386, 0.5001, 0.6776], ["Si", 0.0256, 0.5314, 0.1147], ["O", 0.411, 0.5719, 0.9836], ["Ga", 0.3703, 0.3588, 0.2562], ["O", 0.0833, 0.8276, 0.208], ["O", 0.6273, 0.1646, 0.9689], ["O", 0.0431, 0.0244, 0.0803], ["O", 0.6239, 0.6035, 0.1972], ["Si", 0.6217, 0.0736, 0.4805], ["O", 0.9681, 0.7143, 0.7999], ["O", 0.3068, 0.2316, 0.2948], ["O", 0.2927, 0.4694, 0.3411], ["Ga", 0.9664, 0.128, 0.2485], ["Ga", 0.3541, 0.9996, 0.5434], ["O", 0.2603, 0.3953, 0.9119], ["O", 0.5122, 0.9926, 0.5002], ["Ga", 0.0938, 0.5093, 0.3729], ["O", 0.4845, 0.6523, 0.6927], ["O", 0.6599, 0.5434, 0.9327], ["O", 0.2845, 0.382, 0.1152], ["O", 0.7952, 0.3462, 0.0017], ["Ga", 0.2209, 0.4912, 0.7885], ["Ga", 0.4118, 0.425, 0.011], ["Si", 0.579, 0.7462, 0.6922], ["Ga", 0.9589, 0.2959, 0.9884], ["Ga", 0.1686, 0.7002, 0.1979], ["Ga", 0.4111, 0.0688, 0.0488], ["O", 0.4308, 0.6127, 0.2695], ["O", 0.8543, 0.7964, 0.4249], ["O", 0.6202, 0.7626, 0.5627], ["Si", 0.9769, 0.7313, 0.4738], ["Ga", 0.4738, 0.827, 0.0057], ["O", 0.6071, 0.3437, 0.5667], ["O", 0.9025, 0.517, 0.1665], ["Si", 0.3738, 0.6197, 0.6243], ["O", 0.3961, 0.2996, 0.5099], ["O", 0.1237, 0.13, 0.2638], ["O", 0.207, 0.3436, 0.6955], ["O", 0.5356, 0.0527, 0.1395], ["O", 0.9201, 0.9789, 0.2401], ["Ga", 0.7807, 0.2788, 0.1424], ["Si", 0.8494, 0.4779, 0.2873], ["O", 0.4037, 0.2016, 0.9677], ["O", 0.156, 0.467, 0.5111], ["O", 0.2198, 0.6222, 0.8647], ["Si", 0.9569, 0.6107, 0.7167], ["O", 0.141, 0.2293, 0.0199], ["O", 0.6175, 0.7654, 0.9856], ["Si", 0.6513, 0.0814, 0.0819], ["Si", 0.2109, 0.176, 0.3673], ["O", 0.7481, 0.394, 0.2477], ["O", 0.9744, 0.3077, 0.8385], ["O", 0.9591, 0.4158, 0.3567], ["O", 0.7624, 0.8108, 0.2249], ["O", 0.4909, 0.3887, 0.1502], ["O", 0.923, 0.8522, 0.0434]]}, "run_times": ["r²SCAN and HSE06 on the channel's crystal in our DFT code (4 atoms): 11 s on 16 vCPUs (Intel Xeon).", "melt, quench and vibrations of the glass with PET-MAD, 6 runs (116 atoms): 2,761 to 3,453 s each on 4 vCPUs (AMD EPYC).", "r²SCAN relaxation of the glass in our DFT code, 6 runs (116 atoms): 217 to 787 s each on 16 vCPUs (AMD EPYC, Intel Xeon).", "levels of the glass in our DFT code, once with HSE06 and twice with dielectric-dependent PBE0, 6 runs (116 atoms): 516 to 884 s each on 16 vCPUs (AMD EPYC, Intel Xeon).", "melt and quench of the insulator on the channel with PET-MAD, 10 runs (304 atoms): 851 to 1,774 s each on 16 vCPUs (AMD EPYC, Intel Xeon).", "r²SCAN relaxation of the stack in our DFT code, 10 runs (394 atoms): 406 to 622 s each on 16 vCPUs (AMD EPYC, Intel Xeon)."]}